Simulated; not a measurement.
{"formula": "Li2ZnMn3O8", "space_group": "P2_13", "property": "electric field gradients and quadrupole couplings", "method": {"name": "r²SCAN+U (U = 1.7 eV on Mn)", "program": "dft", "known_error": "In our tests on 74 crystals, none a known magnet or with a U, 83 quadrupole couplings lay typically 10% from the measured ones, but small ones can be far off, and in four salts with nearly degenerate d orbitals Fe's Mössbauer splittings were mostly 1.6 to 3 times too large."}, "notes": ["The gradients are for atoms at rest. Vzz is the tensor's principal value of largest size. A coupling is the size of eQVzz/h, for the isotope's tabulated quadrupole moment Q (Stone, IAEA, INDC(NDS)-0833, 2021). A site's number counts its element's sites in the structure's order.", "The gradients are those of the magnetic state, whose order, uneven filling of the orbitals or slight distortion can give a site a gradient or an asymmetry that the structure's symmetry forbids. Where it makes a site's atoms differ, the largest is given. An NQR line leaves out the hyperfine field of that order, which would split it.", "The remaining notes are on the crystal's structure and ground state.", "In our tests on oxides, the gap in r²SCAN with a U missed measured ones by 0.5 eV on average, and was about as often too wide as too narrow.", "r²SCAN+U can choose the wrong magnetic order, or give one to a crystal that really has none."], "structure": {"cell": {"a": 8.162}, "sites": [["Li", "4a", 0.0037, 0.0037, 0.0037], ["Li", "4a", 0.6253, 0.6253, 0.6253], ["Zn", "4a", 0.2456, 0.2456, 0.2456], ["Mn", "12b", 0.125, 0.1287, 0.6267], ["O", "4a", 0.3853, 0.3853, 0.3853], ["O", "4a", 0.8647, 0.8647, 0.8647], ["O", "12b", 0.1006, 0.1274, 0.3914], ["O", "12b", 0.1215, 0.1499, 0.8559]], "relaxed_in": "r²SCAN+U (U = 1.7 eV on Mn)", "starting_structure": "a calculated one from the Materials Project"}, "values": {"sites": {"Li1": {"Vzz_1e21_V_per_m2": 0.075, "asymmetry": 0.0, "isotope": "7Li", "quadrupole_coupling_size_MHz": 0.073, "highest_NQR_line_MHz": 0.036}, "Li2": {"Vzz_1e21_V_per_m2": -0.007, "asymmetry": 0.0, "isotope": "7Li", "quadrupole_coupling_size_MHz": 0.0071, "highest_NQR_line_MHz": 0.0035}, "Zn": {"Vzz_1e21_V_per_m2": 2.91, "asymmetry": 0.0, "isotope": "67Zn", "quadrupole_coupling_size_MHz": 8.6, "highest_NQR_line_MHz": 2.58}, "Mn": {"Vzz_1e21_V_per_m2": 1.45, "asymmetry": 0.75, "Vzz_axis": "at 62° to its shortest bond (to O)", "isotope": "55Mn", "quadrupole_coupling_size_MHz": 11.6, "highest_NQR_line_MHz": 3.19}, "O1": {"Vzz_1e21_V_per_m2": 0.84, "asymmetry": 0.0, "isotope": "17O", "quadrupole_coupling_size_MHz": 0.518, "highest_NQR_line_MHz": 0.155}, "O2": {"Vzz_1e21_V_per_m2": -2.18, "asymmetry": 0.0, "isotope": "17O", "quadrupole_coupling_size_MHz": 1.35, "highest_NQR_line_MHz": 0.405}, "O3": {"Vzz_1e21_V_per_m2": -8.0, "asymmetry": 0.1, "isotope": "17O", "quadrupole_coupling_size_MHz": 4.95, "highest_NQR_line_MHz": 1.48}, "O4": {"Vzz_1e21_V_per_m2": -8.26, "asymmetry": 0.51, "isotope": "17O", "quadrupole_coupling_size_MHz": 5.11, "highest_NQR_line_MHz": 1.47}}}, "ground_state": {"method": "r²SCAN+U", "program": "dft", "energy_above_hull_meV_per_atom": 0, "magnetic_order": "ferromagnetic"}, "notes_on_the_results": {"notes": ["By Löwdin's projections, Mn's d orbitals hold 4.98 electrons, and dxy + dx²−y² − (dxz + dyz)/2 − dz² is +0.01, with z along the axis of Vzz. These counts move charge from anions to cations, so they compare only between sites with like neighbours, and to about 0.03 electron. A positive imbalance makes Vzz more positive, but uneven p orbitals, which aren't counted, often outweigh it.", "The remaining notes are on the crystal's structure and ground state.", "The gap depends on the magnetic order: on the k-points of the final runs in r²SCAN+U, an order with opposed spins at +5.4 meV per Mn has a gap about 0.4 eV wider than the given order's."]}, "run_times": {"this_property": ["r²SCAN+U single point with electric field gradients (56 atoms, 128 k-points, spin-polarised): 1.8 min on 16 vCPUs (AMD EPYC).", "r²SCAN+U single point (56 atoms, 128 k-points, spin-polarised): 1.7 min on 16 vCPUs (AMD EPYC).", "Together these used 55 vCPU-minutes."]}}